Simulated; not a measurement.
{"formula": "KLiZnP2O7", "space_group": "Pmc2_1", "property": "electric field gradients and quadrupole couplings", "method": {"name": "r²SCAN", "program": "dft", "known_error": "In our tests on 74 crystals, 83 quadrupole couplings of various elements lay typically 10% from the measured ones, and within 25% four times in five, though small ones can be far off."}, "notes": ["The gradients are for atoms at rest. Vzz is the tensor's principal value of largest size. A coupling is the size of eQVzz/h, for the isotope's tabulated quadrupole moment Q (Stone, IAEA, INDC(NDS)-0833, 2021). A site's number counts its element's sites in the structure's order.", "The remaining notes are on the crystal's structure and ground state.", "The gap in r²SCAN is typically 20 to 30% too narrow, by our tests."], "structure": {"cell": {"a": 12.424, "b": 5.054, "c": 10.24}, "sites": [["K", "2a", 0, 0.0097, 0], ["K", "2b", 0.5, 0.5075, 0.2757], ["Li", "4c", 0.2509, 0.4632, 0.9868], ["Zn", "4c", 0.2493, 0.0387, 0.2835], ["P", "4c", 0.1174, 0.4733, 0.7304], ["P", "4c", 0.3825, 0.0307, 0.5359], ["O", "2a", 0, 0.4493, 0.2879], ["O", "2b", 0.5, 0.0592, 0.9835], ["O", "4c", 0.1245, 0.172, 0.7423], ["O", "4c", 0.1265, 0.4252, 0.0934], ["O", "4c", 0.1951, 0.391, 0.3256], ["O", "4c", 0.3057, 0.1173, 0.9443], ["O", "4c", 0.3747, 0.078, 0.1749], ["O", "4c", 0.3735, 0.3259, 0.5269]], "relaxed_in": "r²SCAN", "starting_structure": "a calculated one from the Materials Project"}, "values": {"sites": {"K1": {"Vzz_1e21_V_per_m2": -1.23, "asymmetry": 0.41, "isotope": "39K", "quadrupole_coupling_size_MHz": 1.8, "highest_NQR_line_MHz": 0.923}, "K2": {"Vzz_1e21_V_per_m2": -1.36, "asymmetry": 0.44, "isotope": "39K", "quadrupole_coupling_size_MHz": 1.99, "highest_NQR_line_MHz": 1.03}, "Li": {"Vzz_1e21_V_per_m2": -0.11, "asymmetry": 0.28, "isotope": "7Li", "quadrupole_coupling_size_MHz": 0.107, "highest_NQR_line_MHz": 0.054}, "Zn": {"Vzz_1e21_V_per_m2": -2.82, "asymmetry": 0.66, "Vzz_axis": "at 17° to its shortest bond (to O)", "isotope": "67Zn", "quadrupole_coupling_size_MHz": 8.31, "highest_NQR_line_MHz": 2.32}, "P1": {"Vzz_1e21_V_per_m2": 5.47, "asymmetry": 0.56}, "P2": {"Vzz_1e21_V_per_m2": 5.51, "asymmetry": 0.49}, "O1": {"Vzz_1e21_V_per_m2": 12.6, "asymmetry": 0.57, "isotope": "17O", "quadrupole_coupling_size_MHz": 7.8, "highest_NQR_line_MHz": 2.21}, "O2": {"Vzz_1e21_V_per_m2": 12.6, "asymmetry": 0.57, "isotope": "17O", "quadrupole_coupling_size_MHz": 7.78, "highest_NQR_line_MHz": 2.21}, "O3": {"Vzz_1e21_V_per_m2": 9.29, "asymmetry": 0.4, "isotope": "17O", "quadrupole_coupling_size_MHz": 5.75, "highest_NQR_line_MHz": 1.67}, "O4": {"Vzz_1e21_V_per_m2": 7.73, "asymmetry": 0.1, "isotope": "17O", "quadrupole_coupling_size_MHz": 4.79, "highest_NQR_line_MHz": 1.43}, "O5": {"Vzz_1e21_V_per_m2": 8.87, "asymmetry": 0.38, "isotope": "17O", "quadrupole_coupling_size_MHz": 5.49, "highest_NQR_line_MHz": 1.6}, "O6": {"Vzz_1e21_V_per_m2": 9.0, "asymmetry": 0.31, "isotope": "17O", "quadrupole_coupling_size_MHz": 5.57, "highest_NQR_line_MHz": 1.64}, "O7": {"Vzz_1e21_V_per_m2": 8.95, "asymmetry": 0.57, "isotope": "17O", "quadrupole_coupling_size_MHz": 5.54, "highest_NQR_line_MHz": 1.57}, "O8": {"Vzz_1e21_V_per_m2": 7.59, "asymmetry": 0.09, "isotope": "17O", "quadrupole_coupling_size_MHz": 4.7, "highest_NQR_line_MHz": 1.41}}}, "ground_state": {"method": "r²SCAN", "program": "dft", "energy_above_hull_meV_per_atom": 0, "magnetic_order": "none"}, "run_times": {"this_property": ["r²SCAN single point with electric field gradients (48 atoms, 72 k-points): 25 s on 16 vCPUs (AMD EPYC)."]}}